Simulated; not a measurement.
{"formula": "AsOF", "space_group": "Pna2_1", "property": "band gap under pressure", "method": {"name": "r²SCAN+rVV10, from cells of slightly less and more volume with the shape and atoms relaxed, at 0 K", "program": "dft", "known_error": "In our tests of r²SCAN on nine mostly stiff crystals without moments, the gap's dE/d ln V was on average 1.0 eV from the measured one and its dE/dP 7 meV per GPa, though a soft crystal's error per GPa can be many times that."}, "notes": ["Its molecules, chains or layers are only weakly bound to one another, so the modulus, and any slope per GPa, is rough.", "The remaining notes are on the crystal's structure and ground state.", "The gap in r²SCAN+rVV10 is typically 20 to 30% too narrow, by our tests."], "caution": "Some of these results are doubtful; see the notes after them.", "values": {"gap_slope_with_pressure_meV_per_GPa": -17.6, "gap_slope_with_log_volume_eV": 0.2, "least_direct_gap_slope_with_log_volume_eV": 0.08, "hydrostatic_bulk_modulus_GPa": 11.6}, "structure": {"cell": {"a": 5.852, "b": 7.756, "c": 4.292}, "sites": [["As", "4a", 0.1752, 0.0692, 0], ["O", "4a", 0.0942, 0.9219, 0.2966], ["F", "4a", 0.1008, 0.2527, 0.2228]], "relaxed_in": "r²SCAN+rVV10", "starting_structure": "a calculated one from the Alexandria database"}, "ground_state": {"method": "r²SCAN+rVV10", "program": "dft", "energy_above_hull_meV_per_atom": 18, "band_gap_eV": 4.5, "magnetic_order": "none"}, "notes_on_the_results": {"notes": ["With 2% less and more volume (steps of 0.02 in ln V), and the shape and atoms relaxed, the pressure changes by +0.25 and −0.21 GPa, which is a bulk modulus of 11.6 GPa. Each 1% of volume changes a by 0.61%, b by 0.18% and c by 0.21%.", "The r²SCAN+rVV10 gap changes by −3 meV when squeezed and by +5 meV when stretched, so dE/d ln V is 0.20 eV and dE/dP is −17.6 meV per GPa.", "The least direct gap changes by −1 meV when squeezed and by +3 meV when stretched, so its dE/d ln V is 0.08 eV and its dE/dP is −7.0 meV per GPa. The two sides differ, so that slope is rough.", "A slope of under 1 eV in the volume is within the method's error, so even its sign is unsure.", "The remaining notes are on the crystal's structure and ground state.", "The crystal lies 18 meV per atom above another structure of this formula, one from Alexandria in space group Cc."]}, "run_times": {"this_property": ["r²SCAN+rVV10 relaxation in a fixed cell, 6 runs (12 atoms, 200 k-points): from 9 s (1 step) to 26 s (5 steps) on 16 vCPUs (AMD EPYC), summing to 1.8 min.", "r²SCAN+rVV10 single point with band energies, 3 runs (12 atoms, 48 k-points, bands at 44 k-points): 15 to 17 s each on 4 vCPUs (AMD EPYC), summing to 49 s.", "Together these used 31 vCPU-minutes."]}}